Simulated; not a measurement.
{"formula": "HgZn3O4", "space_group": "Pmn2_1", "property": "band gap under pressure", "method": {"name": "r²SCAN, from cells of slightly less and more volume with the shape and atoms relaxed, at 0 K", "program": "dft", "known_error": "In our tests of r²SCAN on nine mostly stiff crystals without moments, the gap's dE/d ln V was on average 1.0 eV from the measured one and its dE/dP 7 meV per GPa, though a soft crystal's error per GPa can be many times that."}, "notes": ["The remaining notes are on the crystal's structure and ground state.", "The ground state's two gaps alone don't show whether spin–orbit coupling has inverted the bands.", "The gap of an oxide of Zn, Cd, In or tetravalent Sn in r²SCAN is often half the real one."], "caution": "Some of these results are doubtful; see the notes after them.", "values": {"gap_slope_with_pressure_meV_per_GPa": -1.8, "gap_slope_with_log_volume_eV": 0.24, "least_direct_gap_slope_with_log_volume_eV": 0.24, "hydrostatic_bulk_modulus_GPa": 134}, "structure": {"cell": {"a": 6.677, "b": 5.777, "c": 5.411}, "sites": [["Hg", "2a", 0, 0.1637, 0], ["Zn", "2a", 0, 0.8217, 0.4977], ["Zn", "4b", 0.2486, 0.336, 0.4956], ["O", "2a", 0, 0.157, 0.4234], ["O", "2a", 0, 0.7935, 0.861], ["O", "4b", 0.2266, 0.6501, 0.3578]], "relaxed_in": "r²SCAN", "starting_structure": "a calculated one from the Alexandria database"}, "ground_state": {"method": "r²SCAN", "program": "dft", "energy_above_hull_meV_per_atom": 54, "band_gap_eV": 0.11, "band_gap_with_spin_orbit_eV": 0.08, "magnetic_order": "none"}, "notes_on_the_results": {"notes": ["With 1% less and more volume (steps of 0.01 in ln V), and the shape and atoms relaxed, the pressure changes by +1.37 and −1.31 GPa, which is a bulk modulus of 134 GPa. Each 1% of volume changes a by 0.35%, b by 0.36% and c by 0.29%.", "The r²SCAN gap changes by −2 meV when squeezed and by +2 meV when stretched, so dE/d ln V is 0.24 eV and dE/dP is −1.8 meV per GPa.", "The gap stays direct, so the least direct gap has nearly the same slope.", "A slope of under 1 eV in the volume is within the method's error, so even its sign is unsure.", "Spin–orbit coupling may invert the bands, and these values, which leave it out, could then be far off."]}, "run_times": {"this_property": ["r²SCAN relaxation in a fixed cell, 6 runs (16 atoms, 200 k-points): from 13 s (1 step) to 24 s (4 steps) on 16 vCPUs (AMD EPYC), summing to 1.9 min.", "r²SCAN single point with band energies, 2 runs (16 atoms, 120 k-points, bands at 138 k-points): 19 to 20 s each on 16 vCPUs (AMD EPYC).", "Together these used 41 vCPU-minutes."]}}